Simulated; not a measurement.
{"formula": "CdSe", "space_group": "F-43m", "property": "the elastic constants, and the bulk, shear and Young's moduli", "method": {"name": "small strains, starting from the crystal as relaxed in SCAN", "program": "VASP 6.6.1", "run_in": "SCAN", "as_run": ["VASP strained the relaxed crystal, in SCAN."], "in_general": "The cell is strained slightly along each independent direction, its atoms are relaxed, and the elastic constants are read from the stresses, in the ground state's own method and magnetic order. The moduli are Hill's means for a dense polycrystal at 0 K. They say how a perfect crystal gives at first, and nothing of when it yields or breaks. Our DFT code, VASP or ABINIT gives the forces and stresses, and our own scripts fit the constants to them. Outside our DFT code they also relax the atoms, and they correct VASP's stress for its cutoff."}, "notes": ["VASP strained the relaxed crystal, in SCAN."], "structure": {"cell": {"a": 6.114}, "sites": [["Cd", "4a", 0, 0, 0], ["Se", "4c", 0.25, 0.25, 0.25]], "relaxed_in": "SCAN", "starting_structure": "a calculated one from the Materials Project"}, "values": {"bulk_modulus_in_GPa": 53, "shear_modulus_in_GPa": 16, "Young's_modulus_in_GPa": 44}, "notes_on_the_results": {"notes": ["Elastic constants in GPa (atoms relaxed under strains of about 1%): C₁₁ = 64.7, C₁₂ = 46.6, C₄₄ = 23.8.", "A polycrystal, by Hill's mean: bulk modulus 52.6 GPa, shear modulus 16.2 GPa, Young's modulus 44.0 GPa, Poisson's ratio 0.36."]}, "run_times": {"this_calculation": ["The learned potential PET-OMat, finite-difference Hessian to precondition DFT's relaxation, 2 runs (2 atoms): 11 s each on 4 vCPUs (AMD EPYC).", "VASP, SCAN relaxation in a fixed cell for the elastic constants, 2 runs (2 atoms, 1,024 k-points, 3 steps): 79 s to 2.0 min each on 16 vCPUs.", "Together these used 55 vCPU-minutes."]}}